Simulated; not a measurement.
{"formula": "Cs3Sc2CrTe6", "space_group": "C2/m", "property": "effective masses", "method": {"name": "r²SCAN+rVV10 without spin–orbit coupling or phonons, as the bare bands' conductivity masses, averaged over each edge's carriers at 300 K", "program": "The DFT code and BoltzTraP2 26.3.1", "known_error": "We have no test on magnets, whose masses depend strongly on the functional."}, "notes": ["A carrier's mass is the harmonic mean over directions.", "The distance to the next band is the least at one k-point, among the states within 0.1 eV of the edge.", "A density-of-states mass is that of one band with both spins which would hold as many carriers.", "Spin–orbit coupling on its heavy atoms can change the masses markedly.", "The moments are held in their order, which a real crystal may have lost at 300 K. Another order, even of nearly the same energy, can halve or double a heavy mass.", "Coordinates of k are in the reciprocal axes of the conventional cell.", "The remaining notes are on the crystal's structure and ground state.", "Without a U, the gap in r²SCAN+rVV10 of a compound with moments on an open d shell can be several times too narrow.", "With spin–orbit coupling a gap in r²SCAN+rVV10 is usually too narrow, so it needn't be nearer the real one than the gap without.", "r²SCAN+rVV10 can choose the wrong magnetic order, or give one to a crystal that really has none."], "caution": "The crystal's structure or ground state is in some doubt; see the notes after the results.", "structure": {"cell": {"a": 7.384, "b": 12.795, "c": 9.081, "beta": 105.75}, "sites": [["Cs", "2a", 0, 0, 0], ["Cs", "4g", 0, 0.3273, 0], ["Sc", "4h", 0, 0.1661, 0.5], ["Cr", "2d", 0, 0.5, 0.5], ["Te", "4i", 0.2399, 0, 0.6793], ["Te", "8j", 0.2187, 0.34, 0.6764]], "relaxed_in": "r²SCAN+rVV10", "starting_structure": "a calculated one from the Alexandria database"}, "values": {"electron_mass_mₑ": 1.7, "electron_masses_by_direction_mₑ": {"at 10° from [10−1]": 1.1, "along b": 1.9, "at 2° from [101]": 4.1}, "electron_density_of_states_mass_mₑ": 1.3, "effective_density_of_conduction_states_at_300_K_per_cm3": 3.7e+19, "conduction_bottom_at": "zone-boundary point k = (0, 1, 0)", "distance_to_the_next_conduction_band_of_its_spin_eV": 0.1, "distance_to_the_conduction_bottom_of_the_other_spin_eV": 0.29, "hole_mass_mₑ": 0.48, "hole_masses_by_direction_mₑ": {"along a": 0.32, "along b": 0.36, "normal to the ab plane": 3.6}, "hole_density_of_states_mass_mₑ": 0.61, "effective_density_of_valence_states_at_300_K_per_cm3": 1.2e+19, "valence_top_at": "Γ", "distance_to_the_next_valence_band_of_its_spin_eV": 0.0, "distance_to_the_valence_top_of_the_other_spin_eV": 0.07}, "ground_state": {"method": "r²SCAN+rVV10", "program": "dft", "energy_above_hull_meV_per_atom": 21, "magnetic_order": "ferromagnetic", "kind_of_order_is_decided_in_this_method": false}, "notes_on_the_results": {"notes": ["The remaining notes are on the crystal's structure and ground state.", "The magnetic order is undecided, since the lowest states are too close to rank with confidence.", "The gap depends on the order: in r²SCAN+rVV10 and on the same k-points, another state, with opposed spins and no net moment, has a gap that is 0.10 eV wider."]}, "run_times": {"this_property": ["r²SCAN+rVV10 single point with band energies, 6 runs (12 atoms, 100 k-points, spin-polarised): from 32 s (bands at 46 k-points) to 92 s (bands at 320 k-points) on 16 vCPUs (Intel Xeon), summing to 6.7 min.", "BoltzTraP2, band interpolation and Boltzmann transport (12 atoms, 10 bands, 815 irreducible k-points): 29 s on 4 vCPUs (Intel Xeon).", "Together these used 1.8 vCPU-hours."]}}